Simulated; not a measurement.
{"formula": "In6SbO12", "space_group": "R-3", "property": "magnetic moments under pressure", "method": {"name": "r²SCAN, from cells of slightly less and more volume with the shape and atoms relaxed, at 0 K", "program": "dft", "known_error": "In our tests of r²SCAN on three strongly magnetic metals, the net moment's fall with pressure was within 12% of the measured one in two of them, but three times too small in YFe₂, and in 29 crystals whose d ln m/d ln V was 1 or more, another meta-GGA found no magnetic order in half, and typically differed by a factor of two in the rest."}, "notes": ["The values leave out spin–orbit coupling.", "The remaining notes are on the crystal's structure and ground state.", "r²SCAN can give a metal moments that are too large, or that the real one lacks, and can choose the wrong order."], "caution": "The crystal's structure or ground state is in some doubt; see the notes after the results.", "values": {"log_moment_slope_with_log_volume": 0.21, "hydrostatic_bulk_modulus_GPa": 170}, "structure": {"cell": {"a": 9.501, "c": 8.965}, "sites": [["In", "18f", 0.0416, 0.2552, 0.6491], ["Sb", "3a", 0, 0, 0], ["O", "18f", 0.0271, 0.2195, 0.3969], ["O", "18f", 0.0312, 0.1926, 0.885]], "relaxed_in": "r²SCAN", "starting_structure": "a calculated one from the Alexandria database"}, "ground_state": {"method": "r²SCAN", "program": "dft", "energy_above_hull_meV_per_atom": 68, "magnetic_order": "ferromagnetic"}, "notes_on_the_results": {"notes": ["With 2% less and more volume (steps of 0.02 in ln V), and the shape and atoms relaxed, in the same magnetic order, the pressure changes by +3.61 and −3.18 GPa, which is a bulk modulus of 170 GPa. Each 1% of volume changes a by 0.35% and c by 0.31%.", "The integral of the spin density's size, which is 0.06 μB per atom, changes by −0.48% when squeezed and by +0.35% when stretched, so d ln m/d ln V is 0.21. The net moment doesn't change.", "The remaining notes are on the crystal's structure and ground state.", "The ground state's Fermi level lies about 0.1 eV below a gap of about 1.9 eV, with 1 hole between them for every 19 atoms. The crystal's carriers and moments are those of holes in its anions' p bands. A functional without exact exchange spreads such holes too far, and so can a hybrid on the same symmetric structure. A real crystal would probably trap them, on single anions or in bonds between two, and not be a magnetic metal."]}, "run_times": {"this_property": ["r²SCAN relaxation in a fixed cell, 5 runs (19 atoms, 432 k-points, spin-polarised): from 38 s (2 steps) to 63 s (4 steps) on 16 vCPUs (AMD EPYC), summing to 4.4 min."]}}